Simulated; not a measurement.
{"material": "amorphous SiO₂/largely crystalline HfO₂ with an oxide layer of 75% Al and 25% Ho", "family": "dipole layers between amorphous silica and largely crystalline hafnia", "design": {"dopant": "Al", "codopant": "Ho", "share": 25}, "added_cations_1e14_per_cm2": {"Al": 5.44, "Ho": 1.81}, "method": "Learned potentials made this structure. NEP89 quenched the two films, and PET-MAD relaxed them, and then, with every mass set to 25 u, melted the middle of the stack at 5000 K, held it at 3200 K for 4.5 ps, cooled it to 1400 K in 9 ps and then to 100 K, and relaxed it. r²SCAN in our DFT code at 500 eV (PAW, Γ point, dipole correction) then relaxed it for up to 12 steps, towards 0.12 eV/Å. Atoms tagged 0 stayed where the potentials put them, and those tagged 2 moved as one body. The undoped stacks' and crystalline oxides' values were calculated beforehand in our DFT code, with the same PAW files. A threshold shift is the vacuum step of a blank, which is the same stack with a layer of HfO₂, less this stack's. The learned potential is poor for open 4f shells, so it melted Y in place of Ho, and only the DFT relaxation tells the two apart. There Ho is trivalent, with its 4f electrons held in the core, so their levels are left out of the gap.", "check_against_measurements": "This method missed its check: for six elements, differences between mean shifts were 0.32 V off, where 0.25 was allowed and predicting no change gives 0.44. That supports a large change's direction, and not its size. The other quantities are unchecked. Measured with Al alone, in other stacks: +40 mV for each 10¹⁴/cm² (Suarez-Segovia et al., IEEE Electron Device Letters), and +0.12 V for 0.56 nm of its oxide (Zheng et al., IEEE Transactions on Electron Devices, 2022). No measured shift was compared for Ho.", "limits": "There is no silicon channel, gate metal or fixed charge, and the layer was put at the interface by hand. The potentials have no explicit long-range electrostatics. PET-MAD's energies favour large dipoles more than r²SCAN's do, so it probably exaggerates differences between layers. The slab's free faces can set its gap. The melt's height is fixed by an assumed volume for each oxide, which the added thickness mostly repeats.", "note": "This is one small glass. Its step scatters from glass to glass by 0.6 to 1.2 V, depending on the layer, so only the mean of many is a prediction. A state's shares are as our DFT code divides it among the atoms, and another division would give other shares.", "caution": "Some of these results are doubtful; see the notes after them.", "zero_of_the_shifts": "The blank only adds HfO₂ to HfO₂, which should shift nothing, yet its vacuum step lies 0.26 ± 0.05 V from that of the stack with no layer, for an unknown cause. So the zero of these shifts is unsure by about that much, and those from the blank were mostly more negative than the measured ones.", "threshold_shift_of_all_cells_V": {"mean": 0.084, "standard_error": 0.072, "cells": 127, "mean_from_the_stack_with_no_layer": 0.348}, "r2SCAN": {"vacuum_step_hafnia_less_silica_eV": -1.881, "slab_gap_eV": 4.184, "highest_filled_state_shares": {"O": 0.94, "Si": 0.0, "Hf": 0.06, "Ho": 0.0, "Al": 0.0}, "lowest_empty_state_shares": {"O": 0.4, "Si": 0.0, "Hf": 0.59, "Ho": 0.0, "Al": 0.0}, "threshold_shift_V": -0.122, "largest_force_left_eV_per_angstrom": 0.087, "dopants": {"Al": {"effective_coordination_number": 4.27, "oxygen_bond_angstrom": 1.811, "share_of_its_oxygens_on_Si": 0.5, "share_of_its_oxygens_on_Hf": 0.45}, "Ho": {"effective_coordination_number": 6.9, "oxygen_bond_angstrom": 2.369, "share_of_its_oxygens_on_Si": 0.62, "share_of_its_oxygens_on_Hf": 0.62}}, "Si_O_Si_bridges": 41, "oxygens_on_one_Si": 15, "O_O_bonds": 0}, "structure_from_the_learned_potentials": {"cell_angstrom": [10.5, 10.5, 29.0], "elements": "O O Si O Si Si Si O O O O Si O O O O O O O Si O Si O Si O Si Si O O Si O Si O O O O O Si O O Si O Si Si O O Si O O O O Si Si O O O Si O Si O O O O O O O O Si O Si Si O Hf O O Hf O Hf O O Hf O Hf O O O O O Hf Hf O O Hf O O O O Hf O O Hf O O O O O O O Hf Hf O O O O Hf O Hf O Hf Hf O O Hf Hf Hf O O Hf O O Hf O Hf O O O O Hf O Hf O O O O O O Ho Al O Al O Al O O O O O Al Al Al O O Ho O", "tags": "01110001101101101001010101101101101111000100010111111011000110001001110122111111122221211221121121211211112212212122222112221121222221112211212111111111111111111111", "positions_angstrom": [[1.367, 3.552, 9.123], [8.55, 6.381, 11.401], [7.674, 5.381, 10.494], [3.308, 4.104, 13.436], [2.68, 0.043, 7.328], [1.785, 3.06, 7.627], [7.221, 2.867, 6.012], [7.493, 8.709, 11.558], [10.06, 8.459, 11.926], [1.906, 1.447, 7.56], [6.617, 0.629, 11.302], [5.191, 9.529, 14.56], [5.672, 4.278, 8.715], [5.479, 0.425, 13.748], [4.022, 9.739, 15.686], [3.459, 10.0, 8.674], [1.018, 5.244, 14.002], [0.466, 3.497, 6.702], [2.461, 7.602, 8.654], [3.515, 3.095, 16.727], [6.526, 1.433, 5.611], [2.181, 5.164, 12.859], [8.234, 2.994, 7.364], [7.617, 10.054, 10.627], [9.153, 5.465, 6.634], [4.843, 4.721, 10.034], [8.006, 3.639, 12.77], [6.089, 9.77, 6.845], [9.147, 0.08, 10.677], [6.745, 0.937, 12.896], [8.081, 5.749, 8.952], [10.482, 9.701, 10.899], [7.285, 4.893, 13.568], [5.876, 3.805, 6.225], [1.363, 9.836, 16.625], [8.341, 7.301, 13.814], [6.039, 5.509, 10.799], [2.473, 4.208, 10.176], [10.291, 7.312, 7.947], [7.688, 7.738, 7.422], [4.943, 3.433, 7.536], [9.368, 3.276, 13.521], [8.811, 6.591, 7.755], [9.366, 3.856, 6.482], [3.839, 0.305, 6.18], [3.7, 8.51, 10.813], [5.399, 0.698, 6.577], [3.912, 3.405, 10.542], [2.275, 9.399, 13.609], [8.708, 7.602, 16.895], [3.428, 5.52, 9.749], [8.612, 7.748, 12.234], [7.679, 6.047, 14.636], [5.242, 8.067, 8.635], [8.063, 3.93, 11.159], [4.548, 4.461, 16.731], [3.756, 8.474, 9.206], [8.5, 3.417, 5.092], [6.584, 8.789, 8.012], [4.507, 2.552, 15.284], [1.596, 4.54, 11.486], [1.533, 9.385, 7.032], [3.312, 3.668, 7.325], [7.314, 9.8, 9.061], [2.67, 1.518, 13.358], [0.505, 9.265, 9.424], [5.182, 1.82, 7.767], [1.53, 0.337, 13.224], [6.814, 2.554, 13.121], [3.226, 2.717, 14.261], [1.046, 8.33, 8.21], [1.076, 0.118, 11.682], [8.438, 9.655, 22.373], [4.94, 0.591, 23.9], [9.011, 10.091, 16.056], [1.363, 0.032, 18.522], [1.382, 9.095, 20.119], [4.627, 6.468, 16.67], [8.305, 9.337, 20.346], [5.078, 9.544, 20.142], [10.176, 2.825, 19.704], [10.186, 5.523, 22.092], [1.434, 4.404, 22.377], [3.188, 0.267, 22.089], [3.187, 5.514, 22.082], [8.179, 6.887, 19.513], [10.188, 0.272, 22.081], [5.083, 1.638, 19.867], [1.506, 5.354, 18.437], [6.688, 6.99, 23.474], [1.436, 0.589, 23.902], [8.634, 2.101, 15.907], [5.101, 0.346, 18.393], [1.434, 3.031, 23.851], [2.658, 3.733, 18.05], [0.996, 5.396, 16.513], [4.933, 3.033, 23.855], [8.744, 5.698, 17.954], [3.186, 2.989, 21.895], [7.135, 4.448, 17.996], [6.749, 3.168, 19.644], [8.435, 5.843, 23.908], [10.041, 9.467, 18.303], [1.431, 4.238, 20.216], [0.053, 6.659, 18.81], [1.645, 1.598, 19.853], [10.187, 8.246, 21.895], [6.687, 8.244, 21.891], [6.588, 8.1, 19.789], [10.188, 6.993, 23.48], [4.937, 5.841, 23.896], [3.051, 6.705, 18.342], [10.188, 2.996, 21.894], [8.488, 4.154, 20.273], [3.188, 6.988, 23.47], [3.187, 8.24, 21.886], [10.189, 1.739, 23.475], [6.689, 0.272, 22.084], [6.688, 1.737, 23.479], [3.337, 2.797, 19.788], [8.372, 1.76, 19.542], [8.439, 0.589, 23.901], [1.437, 9.654, 22.373], [3.188, 1.738, 23.479], [9.869, 8.205, 19.859], [4.932, 4.096, 20.196], [8.437, 8.285, 23.847], [3.458, 8.158, 19.779], [4.937, 8.282, 23.844], [8.439, 3.031, 23.849], [4.937, 4.4, 22.376], [6.688, 5.519, 22.085], [8.438, 4.406, 22.379], [3.763, 1.752, 17.666], [8.122, 0.338, 13.448], [6.555, 1.88, 17.655], [1.44, 8.283, 23.846], [4.939, 9.654, 22.373], [3.319, 9.764, 18.48], [8.475, 0.876, 17.675], [1.44, 5.842, 23.903], [10.406, 1.507, 18.048], [6.682, 2.992, 21.898], [10.096, 4.146, 18.139], [3.061, 7.181, 15.601], [4.798, 8.401, 13.494], [6.641, 3.438, 16.01], [1.436, 6.462, 15.228], [4.999, 7.016, 20.18], [3.423, 8.22, 12.484], [2.728, 6.646, 12.74], [7.192, 8.545, 16.789], [6.517, 9.115, 15.353], [6.986, 9.828, 18.076], [8.603, 5.174, 15.752], [0.348, 0.785, 14.229], [6.283, 6.229, 15.475], [10.173, 8.834, 16.528], [2.406, 8.989, 15.443], [9.167, 0.757, 14.719], [0.638, 7.973, 15.313], [2.222, 2.99, 15.601], [10.407, 3.678, 15.4], [5.913, 7.606, 17.736]]}, "structure_after_r2SCAN": {"cell_angstrom": [10.5, 10.5, 29.0], "elements": "O O Si O Si Si Si O O O O Si O O O O O O O Si O Si O Si O Si Si O O Si O Si O O O O O Si O O Si O Si Si O O Si O O O O Si Si O O O Si O Si O O O O O O O O Si O Si Si O Hf O O Hf O Hf O O Hf O Hf O O O O O Hf Hf O O Hf O O O O Hf O O Hf O O O O O O O Hf Hf O O O O Hf O Hf O Hf Hf O O Hf Hf Hf O O Hf O O Hf O Hf O O O O Hf O Hf O O O O O O Ho Al O Al O Al O O O O O Al Al Al O O Ho O", "tags": "01110001101101101001010101101101101111000100010111111011000110001001110122111111122221211221121121211211112212212122222112221121222221112211212111111111111111111111", "positions_angstrom": [[1.367, 3.552, 9.123], [8.422, 6.732, 11.294], [7.709, 5.527, 10.514], [3.219, 4.448, 13.239], [2.68, 0.043, 7.328], [1.785, 3.06, 7.627], [7.221, 2.867, 6.012], [7.5, 9.088, 11.61], [10.082, 8.72, 11.873], [1.906, 1.447, 7.56], [6.711, 0.998, 11.079], [5.273, 9.846, 14.325], [5.672, 4.278, 8.715], [5.48, 0.701, 13.432], [4.151, 10.157, 15.472], [3.459, 10.0, 8.674], [0.809, 5.463, 13.834], [0.466, 3.497, 6.702], [2.461, 7.602, 8.654], [3.578, 3.563, 16.477], [6.526, 1.433, 5.611], [2.0, 5.42, 12.738], [8.234, 2.994, 7.364], [7.664, 10.311, 10.539], [9.153, 5.465, 6.634], [4.864, 4.722, 10.037], [8.179, 3.801, 12.765], [6.089, 9.77, 6.845], [9.209, 0.3, 10.507], [6.78, 1.275, 12.69], [8.081, 5.749, 8.952], [10.518, 9.907, 10.811], [7.627, 5.084, 13.63], [5.876, 3.805, 6.225], [1.489, 10.315, 16.369], [8.457, 7.618, 13.729], [6.074, 5.458, 10.836], [2.475, 4.315, 10.108], [10.291, 7.312, 7.947], [7.688, 7.738, 7.422], [4.943, 3.433, 7.536], [9.462, 3.19, 13.522], [8.811, 6.591, 7.755], [9.366, 3.856, 6.482], [3.839, 0.305, 6.18], [3.678, 8.481, 10.801], [5.399, 0.698, 6.577], [3.858, 3.474, 10.574], [2.406, 9.723, 13.428], [8.836, 8.152, 16.736], [3.496, 5.565, 9.66], [8.616, 8.066, 12.163], [7.887, 6.381, 14.586], [5.242, 8.067, 8.635], [8.349, 4.191, 11.2], [4.621, 4.905, 16.49], [3.756, 8.474, 9.206], [8.5, 3.417, 5.092], [6.584, 8.789, 8.012], [4.57, 2.99, 15.038], [1.541, 4.895, 11.295], [1.533, 9.385, 7.032], [3.312, 3.668, 7.325], [7.314, 9.8, 9.061], [2.75, 1.839, 13.127], [0.505, 9.265, 9.424], [5.182, 1.82, 7.767], [1.63, 0.633, 13.01], [6.824, 2.894, 12.961], [3.255, 3.042, 14.051], [1.046, 8.33, 8.21], [1.162, 0.35, 11.48], [8.592, 10.274, 22.06], [5.094, 1.21, 23.587], [9.13, 10.657, 15.772], [1.524, 0.6, 18.216], [1.524, 9.683, 19.817], [4.751, 6.925, 16.476], [8.463, 9.954, 20.031], [5.223, 10.118, 19.855], [10.386, 3.377, 19.399], [10.34, 6.142, 21.778], [1.588, 5.023, 22.064], [3.342, 0.886, 21.775], [3.341, 6.133, 21.769], [8.346, 7.474, 19.361], [10.342, 0.891, 21.767], [5.2, 2.184, 19.635], [1.678, 5.937, 18.129], [6.842, 7.609, 23.16], [1.59, 1.208, 23.588], [8.675, 2.645, 15.801], [5.239, 0.891, 18.143], [1.588, 3.65, 23.538], [2.716, 4.212, 17.786], [1.372, 5.837, 16.194], [5.087, 3.652, 23.542], [8.839, 6.179, 17.878], [3.34, 3.608, 21.582], [7.192, 4.97, 17.75], [6.879, 3.686, 19.355], [8.589, 6.462, 23.594], [10.16, 10.1, 18.022], [1.575, 4.835, 19.923], [0.213, 7.217, 18.524], [1.76, 2.163, 19.603], [10.341, 8.865, 21.581], [6.841, 8.863, 21.577], [6.754, 8.686, 19.492], [10.342, 7.612, 23.166], [5.091, 6.46, 23.583], [3.258, 7.214, 18.105], [10.342, 3.615, 21.58], [8.659, 4.802, 19.895], [3.342, 7.607, 23.157], [3.341, 8.859, 21.573], [10.343, 2.358, 23.162], [6.843, 0.89, 21.77], [6.842, 2.356, 23.165], [3.484, 3.351, 19.513], [8.583, 2.352, 19.269], [8.593, 1.208, 23.588], [1.591, 10.273, 22.059], [3.342, 2.356, 23.166], [10.021, 8.798, 19.549], [5.068, 4.665, 19.877], [8.591, 8.904, 23.534], [3.621, 8.717, 19.502], [5.091, 8.901, 23.531], [8.593, 3.65, 23.536], [5.091, 5.018, 22.063], [6.842, 6.138, 21.772], [8.592, 5.025, 22.066], [3.857, 2.249, 17.439], [8.154, 0.735, 13.28], [6.655, 2.401, 17.478], [1.594, 8.902, 23.532], [5.093, 10.272, 22.059], [3.463, 10.292, 18.192], [8.648, 1.375, 17.428], [1.594, 6.461, 23.589], [10.606, 2.11, 17.685], [6.836, 3.611, 21.585], [10.283, 4.701, 17.822], [3.217, 7.646, 15.417], [4.853, 8.621, 13.371], [6.691, 3.943, 15.819], [1.594, 6.892, 14.811], [5.165, 7.61, 19.939], [3.406, 8.44, 12.478], [2.462, 6.974, 12.956], [7.331, 9.058, 16.533], [6.636, 9.467, 15.061], [7.092, 10.346, 17.795], [8.865, 5.681, 15.722], [0.456, 1.021, 14.004], [6.437, 6.477, 15.324], [10.281, 9.368, 16.225], [2.537, 9.394, 15.283], [9.281, 1.412, 14.386], [0.776, 8.38, 15.128], [2.267, 3.313, 15.399], [10.54, 4.114, 15.519], [6.071, 8.083, 17.476]]}, "notes_on_the_results": {"known_limit": "Where our DFT code holds a lanthanide's 4f shell in the core, it uses pslibrary's PAW files with an added f projector. That projector was set by agreement with VASP, so a repeat in VASP isn't wholly independent. "}, "run_times": ["melt and quench of 2 cells with the learned potential PET-MAD, 64 runs (164 atoms): 3,241 to 6,886 s each on 4 vCPUs (AMD EPYC, Intel Xeon).", "r²SCAN relaxation in our DFT code, 128 runs (164 atoms): 120 to 968 s each on 16 vCPUs (AMD EPYC, Intel Xeon).", "HSE06 single point in our DFT code, 4 runs (164 atoms): 566 to 756 s each on 16 vCPUs (AMD EPYC, Intel Xeon)."]}